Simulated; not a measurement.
{"formula": "YBi2O4Br", "space_group": "P4/mmm", "property": "lattice thermal conductivity", "of": {"temperature_K": 600}, "method": {"name": "the phonons' Boltzmann equation with three-phonon, four-phonon and isotope scattering, and wave-like tunnelling between branches, on forces from r²SCAN", "program": "The DFT code, phono3py 4.13 and FourPhonon 1.3, with our own scripts for the force constants", "known_error": "In our test of r²SCAN near 300 K on 7 crystals with such strongly damped phonons, it was typically a factor of 1.4 from the measured value, and mostly too low."}, "notes": ["The conductivity is a mean over directions, for the perfect lattice as it is at 0 K, whether or not that survives to this temperature.", "The force constants were fitted to the forces in 90 randomly displaced supercells, with Born charges found by perturbation theory with r²SCAN.", "The strongest bonds set the cubic forces' share, which says little of a loosely held atom.", "The carriers' medians are weighted by the heat that each mode carries, and that of the free path needn't be the product of the other two. These medians follow whichever modes still carry the heat, so more scattering can raise them.", "The carriers' speed along a direction is only its part that way, and the figures that name no direction are of the mean.", "Branches are counted from the lowest at each wavevector.", "The phonons' mesh has 1,125 wavevectors, and a listed mode's share of the heat is that of all its equivalent wavevectors together. The modes nearest Γ also stand for the longer waves that the mesh misses, so their shares, and those of the lowest frequencies, depend on the mesh. The four-phonon rates are sampled at random, so the lifetime and share of a mode that is scattered mostly that way can be far off.", "Tunnelling between branches is in the conductivity, and is left out of the shares of the heat and of the medians.", "The grains' walls are taken to scatter every phonon. The values by axis within one grain have the bulk crystal's tunnelling.", "Wavevectors q are in the reciprocal axes of the conventional cell.", "The vibrations are calculated without spin–orbit coupling, which can shift them with such heavy atoms.", "The remaining notes are on the crystal's structure and ground state.", "The gap in r²SCAN is typically 20 to 30% too narrow, by our tests.", "With spin–orbit coupling a gap in r²SCAN is usually too narrow, so it needn't be nearer the real one than the gap without."], "caution": "Some of these results are doubtful; see the notes after them.", "structure": {"cell": {"a": 3.879, "c": 9.26}, "sites": [["Y", "1a", 0, 0, 0], ["Bi", "2h", 0.5, 0.5, 0.2679], ["O", "4i", 0, 0.5, 0.1488], ["Br", "1b", 0, 0, 0.5]], "relaxed_in": "r²SCAN", "starting_structure": "a measured one from the Crystallography Open Database"}, "values": {"conductivity_W_per_m_K": 3.5, "conductivity_by_axis_W_per_m_K": {"a": 4.8, "b": 4.8, "c": 0.85}, "isotopically_pure_conductivity_W_per_m_K": 3.5, "conductivity_in_100_nm_grains_W_per_m_K": 2.9, "conductivity_by_axis_within_one_100_nm_grain_W_per_m_K": {"a": 4.0, "b": 4.0, "c": 0.63}, "frequency_below_which_heat_is_carried_in_100_nm_grains_cm-1": {"50%": 69, "90%": 331}, "percent_of_heat_by_the_lowest_three_branches_in_100_nm_grains": 53, "lattice_thermal_diffusivity_mm2_per_s": 1.5, "isochoric_heat_capacity_MJ_per_m3_K": 2.28, "heat_carriers": {"median_free_path_nm": 15, "median_speed_km_per_s": 2.2, "median_lifetime_ps": 6.8, "percent_of_heat_capacity_that_carries_half_the_heat": 2.5}, "heat_carriers_along_the_best_direction": {"median_speed_km_per_s": 2.0, "median_lifetime_ps": 6.4, "percent_of_heat_capacity_that_carries_half_the_heat": 1.7}, "heat_carriers_along_the_worst_direction": {"median_speed_km_per_s": 1.7, "median_lifetime_ps": 18, "percent_of_heat_capacity_that_carries_half_the_heat": 0.12}, "frequency_below_which_heat_is_carried_cm-1": {"50%": 60, "90%": 312}, "percent_of_heat_by_frequency_cm-1": {"0 to 50": 40, "50 to 100": 34, "100 to 150": 7, "150 to 200": 4, "200 to 250": 1, "250 to 300": 3, "300 to 350": 5, "350 to 400": 3, "over 400": 3}, "percent_of_heat_by_branch": {"1": 19, "2": 24, "3": 17, "4": 4, "5": 4, "6": 3, "7 to 24": 28}, "modes_that_carry_the_most_heat": [{"branch": 2, "at": "q = (1/15, 0, 0)", "equivalent_wavevectors": 4, "frequency_cm-1": 19, "speed_km_per_s": 3.1, "lifetime_ps": 55, "percent_of_heat": 3.0}, {"branch": 1, "at": "q = (1/15, 0, 1/5)", "equivalent_wavevectors": 8, "frequency_cm-1": 21, "speed_km_per_s": 2.1, "lifetime_ps": 50, "percent_of_heat": 2.6}, {"branch": 3, "at": "q = (1/15, 0, 0)", "equivalent_wavevectors": 4, "frequency_cm-1": 27, "speed_km_per_s": 4.6, "lifetime_ps": 22, "percent_of_heat": 2.5}, {"branch": 2, "at": "q = (2/15, 1/15, 1/5)", "equivalent_wavevectors": 16, "frequency_cm-1": 35, "speed_km_per_s": 2.6, "lifetime_ps": 18, "percent_of_heat": 2.0}, {"branch": 3, "at": "q = (1/15, 1/15, 1/5)", "equivalent_wavevectors": 8, "frequency_cm-1": 44, "speed_km_per_s": 4.2, "lifetime_ps": 11, "percent_of_heat": 1.8}, {"branch": 3, "at": "q = (1/15, 0, 1/5)", "equivalent_wavevectors": 8, "frequency_cm-1": 32, "speed_km_per_s": 3.5, "lifetime_ps": 13, "percent_of_heat": 1.8}, {"branch": 3, "at": "q = (1/15, 1/15, 0)", "equivalent_wavevectors": 4, "frequency_cm-1": 41, "speed_km_per_s": 4.6, "lifetime_ps": 16, "percent_of_heat": 1.6}, {"branch": 2, "at": "q = (1/15, 0, 1/5)", "equivalent_wavevectors": 8, "frequency_cm-1": 23, "speed_km_per_s": 2.7, "lifetime_ps": 17, "percent_of_heat": 1.4}], "heat_capacity_weighted_anharmonic_linewidth_percent_of_frequency": 6.1, "cubic_forces_at_classical_thermal_displacements_percent_of_harmonic": 21, "four_phonon_percent_of_heat_carrying_phonons_scattering": 18, "tunnelling_percent_of_conductivity": 10}, "ground_state": {"method": "r²SCAN", "program": "dft", "energy_above_hull_meV_per_atom": 0, "magnetic_order": "none"}, "notes_on_the_results": {"notes": ["The conductivity would be 32% higher without four-phonon scattering, and unchanged in the relaxation-time approximation.", "Our own correction for the longest sound waves, which phono3py's mesh samples poorly, gives 7% of the conductivity.", "Tunnelling isn't calculated again for the mean values without four-phonon scattering, with one isotope of each element and in grains, but is held at 0.33 W/(m K).", "By the fitted force constants, the lowest optical mode at Γ is 58 cm⁻¹, moving the atoms mostly perpendicular to c, with 96% of its kinetic energy on Bi; and the lowest mode of the waves that double the cell, at Z, is 24 cm⁻¹, moving the atoms mostly perpendicular to c, with 76% of its kinetic energy on Bi and 14% on Y. Under 40 cm⁻¹ the fit can be off by tens of cm⁻¹, and can hide a weak instability.", "At 600 K its phonons are strongly damped. Heat then also shifts their frequencies, which is left out, and can change the value by a third or more.", "A separate calculation of its harmonic spectrum, by frozen waves, found no imaginary mode at its own wavevectors."]}, "run_times": {"this_property": ["Drawing of randomly displaced supercells: 1 s on 4 vCPUs (AMD EPYC).", "r²SCAN single point, 64 runs: from 13 s (24 atoms, 12 k-points) to 34 s (40 atoms, 2×2×2 k-mesh) on 4 vCPUs (AMD EPYC), summing to 25 min.", "r²SCAN single point, 30 runs: from 10 s (40 atoms, 10 k-points) to 28 s (40 atoms, 3×3×3 k-mesh) on 16 vCPUs (AMD EPYC), summing to 6.9 min.", "r²SCAN DFPT permittivity and Born charges with their ground state (8 atoms, 100 k-points, further k-points of its own for the field's response): 23 s on 4 vCPUs (AMD EPYC).", "phono3py and FourPhonon, phonon Boltzmann transport with three-phonon scattering and randomly sampled four-phonon processes, after a fit of force constants to given forces (8 atoms, 1,125 three-phonon q-points): 4.6 min on 16 vCPUs (AMD EPYC).", "Together these used 4.8 vCPU-hours."]}}